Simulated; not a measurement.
{"formula": "FeSiO3", "space_group": "C2/c", "property": "band gap and magnetic moments under pressure", "method": {"name": "r²SCAN+U (U = 2.5 eV on Fe), from cells of slightly less and more volume with the shape and atoms relaxed, at 0 K", "program": "dft", "known_error": "In our tests of r²SCAN on nine mostly stiff crystals without moments, the gap's dE/d ln V was on average 1.0 eV from the measured one and its dE/dP 7 meV per GPa, though a soft crystal's error per GPa can be many times that, and those tests say nothing of a magnet's slopes."}, "notes": ["The remaining notes are on the crystal's structure and ground state.", "The measured crystal that matches it was made under high pressure, and may be only metastable at normal pressure.", "In our tests on oxides, the gap in r²SCAN with a U missed measured ones by 0.5 eV on average, and was about as often too wide as too narrow.", "r²SCAN+U can choose the wrong magnetic order, or give one to a crystal that really has none."], "caution": "Some of these results are doubtful; see the notes after them.", "structure": {"cell": {"a": 9.73, "b": 9.161, "c": 5.284, "beta": 108.6}, "sites": [["Fe", "4e", 0, 0.0966, 0.25], ["Fe", "4e", 0, 0.7451, 0.25], ["Si", "8f", 0.1994, 0.4144, 0.2382], ["O", "8f", 0.1246, 0.0865, 0.6598], ["O", "8f", 0.1206, 0.2615, 0.1305], ["O", "8f", 0.145, 0.4714, 0.4846]], "relaxed_in": "r²SCAN+U (U = 2.5 eV on Fe)", "starting_structure": "a measured one from the Crystallography Open Database"}, "values": {"gap_slope_with_pressure_meV_per_GPa": null, "gap_slope_with_log_volume_eV": null, "least_direct_gap_slope_with_log_volume_eV": null, "log_moment_slope_with_log_volume": null, "hydrostatic_bulk_modulus_GPa": null}, "ground_state": {"method": "r²SCAN+U", "program": "dft", "energy_above_hull_meV_per_atom": 3, "band_gap_eV": 2.6, "magnetic_order": "antiferromagnetic"}, "notes_on_the_results": {"notes": ["Under pressure the structure rearranges, with atoms moving by up to 0.17 Å, so the numbers that follow may be far off, and don't count as results. With 2% less and more volume (steps of 0.02 in ln V), and the shape and atoms relaxed, in the same magnetic order, the pressure changes by +0.31 and −1.89 GPa, which is a bulk modulus of 55.1 GPa. Each 1% of volume changes a by 0.32%, b by 0.37% and c by 0.77%, and the angles too. The r²SCAN+U gap changes by +7 meV when squeezed and by +23 meV when stretched. Those make no single slope. The squeezed side alone gives a dE/d ln V of −0.34 eV and the stretched side 1.17, and neither counts as a result. The least direct gap changes by +7 meV when squeezed and by +23 meV when stretched. Those make no single slope. The squeezed side alone gives a dE/d ln V of −0.35 eV and the stretched side 1.17, and neither counts as a result. The integral of the spin density's size, which is 0.80 μB per atom, changes by −0.03% when squeezed and by +0.03% when stretched, so d ln m/d ln V is 0.02."]}, "run_times": {"this_property": ["r²SCAN+U relaxation in a fixed cell, 9 runs (40 atoms, 84 k-points, spin-polarised): from 53 s (2 steps) to 2.2 min (5 steps) on 16 vCPUs (AMD EPYC), summing to 16 min.", "r²SCAN+U single point with band energies, 3 runs (40 atoms, 84 k-points, bands at 57 k-points, spin-polarised): 38 to 58 s each on 16 vCPUs (AMD EPYC), summing to 2.4 min.", "Together these used 5.0 vCPU-hours."]}}